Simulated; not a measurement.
{"series": "on bare Mo(110): first a precursor of Si dissociates at its bond to Cl; and in this step the two parts join again and leave", "what_changes": "the rest of the precursor", "about": "These values are gathered from the members' own records, and the series may have further members that aren't given here. A pair of members is compared in the methods that have both. The methods disagree on it if two put it in opposite orders, each by more than any stated margin, and it's otherwise too close to tell if one is within that margin. Signs are counted likewise. A percentage is null where the mean size is within the margin. Agreement between methods doesn't show that they're right.", "quantities": [{"quantity": "the reaction energy, in eV", "methods_and_checks": ["Plane-wave PAW DFT on slabs in the DFT code, with no zero-point terms. A learned potential proposed the structures, r²SCAN+rVV10 converged them, and any other method is a single point on those. This sort of step hasn't been checked against measurements. Where 17 of our saddles' energies from the gas were set against experiments, mostly for small molecules on silicon and metals, r²SCAN+rVV10 was off by 0.38 eV on average (70% of their mean size), and too low in 16. On the same structures the error was 0.30 eV (55%) in rev-vdW-DF2, 0.28 eV (51%) in RPBE. RPBE has no dispersion term, so can put a state that dispersion binds, as it does a large adsorbed molecule, far too high. The methods' agreement is therefore also counted without it."], "members": [{"member": "SiH₃Cl", "note": "On a finer k-mesh, r²SCAN+rVV10 gives 3.95 eV.", "r²SCAN+rVV10": 3.93, "rev-vdW-DF2": 3.53, "RPBE": 2.57}, {"member": "SiMe₃Cl", "r²SCAN+rVV10": 2.65, "rev-vdW-DF2": 2.35, "RPBE": 0.82}], "agreement": {"margin": 0.03, "all methods but RPBE": {"on_each_member's_sign": {"agree": 2, "disagree": 0}, "on_each_pair's_order": {"agree": 1, "disagree": 0}}, "all methods": {"on_each_member's_sign": {"agree": 2, "disagree": 0}, "on_each_pair's_order": {"agree": 1, "disagree": 0}}, "rev-vdW-DF2 against r²SCAN+rVV10": {"on_each_member's_sign": {"agree": 2, "disagree": 0}, "on_each_pair's_order": {"agree": 1, "disagree": 0}, "mean_difference": -0.35, "mean_absolute_difference_as_percent_of_the_mean_size": 10.6, "mean_absolute_difference_in_changes_between_members_as_percent_of_their_mean_size": 7.8}, "RPBE against r²SCAN+rVV10": {"on_each_member's_sign": {"agree": 2, "disagree": 0}, "on_each_pair's_order": {"agree": 1, "disagree": 0}, "mean_difference": -1.6, "mean_absolute_difference_as_percent_of_the_mean_size": 48.5, "mean_absolute_difference_in_changes_between_members_as_percent_of_their_mean_size": 36.7}}}]}